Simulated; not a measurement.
{"material": "amorphous Ti₀.₇Si₀.₃O₁.₄₅N₀.₃₆ on Si", "family": "amorphous insulators on silicon, germanium and other cubic channels", "design": {"channel": "Si", "host": "Ti", "guest": "Si", "share": 0.3, "nitrogen": 0.2}, "what": "one cell of amorphous Ti₀.₇Si₀.₃O₁.₄₅N₀.₃₆", "formula": "Ti28N14O59Si12", "method": "Quenched from the melt with the learned potential PET-MAD, which also gave the vibrations, and relaxed with its cell in r²SCAN (our DFT code). The gap with vibrations is from one snapshot, so its difference from the gap at rest is noisy. A gap is at Γ. It passes over one filled level for every 20 anions, and up to as many empty ones that are spread over fewer than ten atoms. The number of empty levels that are passed over is 0 in r²SCAN, 0 in HSE06, and in dielectric-dependent PBE0 0 at rest and 1 in the snapshot. So those four gaps may not all end on the same level. With no empty level passed over in each, and the same filled ones, the gaps would be 2.66, 3.71, 4.29 and 3.86 eV. Our DFT code is version 0.2.0, and VASP is version 6.6.1, in our patched build r10. PET-MAD gives forces in two ways, as the gradient of its energy and by a quicker direct prediction, which needn't agree with it. This cell was quenched with the gradient, and the glasses in the method's own check against measurements with the direct forces. The optical permittivity is from r²SCAN in VASP.", "check_against_measurements": {"summary": "This method failed its check, against internal photoemission from one group on 12 channels and photoemission from seven groups on silicon. Between channels, a change in the insulator's conduction edge over the channel's valence edge was 0.68 eV off (root mean square), where 0.5 was allowed and predicting no change gives 0.70. A change of insulator was 0.69 eV off for electrons, against 0.64, and 0.87 for holes, against 0.92. Without silica, both were about twice as far off as predicting no change. Against internal photoemission, the conduction edges of insulators other than silica lay 0.5 eV too low on silicon, on average, and 0.5 eV too high on germanium. Barriers for holes were 0.7 eV too high on average, and Al₂O₃'s and HfO₂'s on silicon 0.9 to 2.3 eV too high. Nine of the alloy channels weren't compared, SiGe among them. The channel's gap, which the barrier for electrons subtracts, is unchecked, as are the density, the permittivity and the bonds.", "properties": {}}, "caveats": ["By our own rule, a cell is partly crystallised if its cations' strongest Bragg peak is over half a perfect crystal's. Glassy ones have 0.15 to 0.4 of it, and some lie between.", "The hybrid's gaps of these glasses can miss those of real films by about 2 eV either way. Silica's is 9.9 eV against a measured 8.9 (Afanas'ev and Stesmans, 2000)."], "quench_ps": 13.8, "partly_crystallised": false, "density_g_cm3": 2.993, "optical_permittivity_zz": 4.354, "gap_ev": {"r2scan": 2.656, "hse06": 3.708, "dielectric_dependent_pbe0": 4.29, "dielectric_dependent_pbe0_with_vibrations": 4.027}, "cations": {"Si": {"anions_around": 4.0, "median_bond_angstrom": 1.639}, "Ti": {"anions_around": 4.893, "median_bond_angstrom": 1.898}}, "largest_force_left_ev_angstrom": 0.018, "structure_from_learned_potential": {"lattice_angstrom": [[11.642, 0.0, 0.0], [0.0, 11.642, 0.0], [0.0, 0.0, 11.642]], "sites_fractional": [["O", 0.2125, 0.7844, 0.2114], ["Si", 0.7919, 0.938, 0.4855], ["Ti", 0.7156, 0.4377, 0.6246], ["O", 0.7339, 0.9248, 0.9818], ["O", 0.2199, 0.2895, 0.7832], ["O", 0.2962, 0.1715, 0.2815], ["Ti", 0.0355, 0.9977, 0.3701], ["Ti", 0.3439, 0.1527, 0.1296], ["O", 0.0187, 0.0034, 0.5634], ["Ti", 0.6237, 0.1775, 0.1732], ["O", 0.1206, 0.3213, 0.5326], ["O", 0.3731, 0.5968, 0.2264], ["Ti", 0.2121, 0.2682, 0.3952], ["Ti", 0.7446, 0.2203, 0.4404], ["Ti", 0.87, 0.2625, 0.0468], ["O", 0.0917, 0.276, 0.3006], ["N", 0.8942, 0.2801, 0.4015], ["N", 0.3362, 0.7733, 0.0318], ["O", 0.8182, 0.684, 0.3748], ["O", 0.1684, 0.0778, 0.4346], ["O", 0.1182, 0.8691, 0.4021], ["O", 0.697, 0.1936, 0.7678], ["Ti", 0.245, 0.5331, 0.2902], ["N", 0.7833, 0.477, 0.7735], ["O", 0.9223, 0.6933, 0.8057], ["N", 0.8837, 0.914, 0.3757], ["N", 0.4319, 0.819, 0.3413], ["O", 0.0305, 0.4273, 0.7039], ["Ti", 0.1788, 0.4004, 0.6586], ["Ti", 0.0192, 0.7779, 0.8858], ["O", 0.022, 0.6639, 0.5463], ["O", 0.7193, 0.2501, 0.0739], ["O", 0.2812, 0.4014, 0.3679], ["Ti", 0.392, 0.7852, 0.4978], ["Si", 0.9717, 0.3506, 0.2934], ["O", 0.9982, 0.7362, 0.2682], ["O", 0.6771, 0.8602, 0.4903], ["Ti", 0.9493, 0.354, 0.541], ["Ti", 0.3493, 0.1984, 0.6775], ["O", 0.837, 0.8992, 0.6183], ["Si", 0.2278, 0.3252, 0.9237], ["Si", 0.3977, 0.5246, 0.891], ["Ti", 0.5149, 0.9419, 0.2479], ["O", 0.342, 0.4071, 0.9372], ["O", 0.5312, 0.7959, 0.1389], ["O", 0.4781, 0.2228, 0.1296], ["O", 0.893, 0.0738, 0.7538], ["Si", 0.8355, 0.1999, 0.7661], ["O", 0.2555, 0.22, 0.0143], ["O", 0.1038, 0.6673, 0.9864], ["Ti", 0.1852, 0.9614, 0.5677], ["Si", 0.9434, 0.9705, 0.6765], ["N", 0.227, 0.0521, 0.6916], ["N", 0.101, 0.3957, 0.9491], ["O", 0.5822, 0.504, 0.5824], ["Si", 0.2332, 0.7123, 0.9507], ["Si", 0.1282, 0.7585, 0.3157], ["O", 0.2108, 0.5519, 0.6175], ["Ti", 0.9221, 0.5896, 0.4474], ["Ti", 0.189, 0.977, 0.832], ["N", 0.8866, 0.2738, 0.8813], ["Ti", 0.9348, 0.4219, 0.8385], ["O", 0.7619, 0.0732, 0.491], ["O", 0.6506, 0.9503, 0.7568], ["O", 0.1062, 0.0343, 0.9533], ["O", 0.3446, 0.3684, 0.6235], ["O", 0.1486, 0.5136, 0.1741], ["O", 0.5504, 0.0466, 0.924], ["N", 0.1864, 0.6495, 0.3947], ["O", 0.6759, 0.3029, 0.5502], ["O", 0.4458, 0.2395, 0.8004], ["Ti", 0.369, 0.7496, 0.2061], ["Si", 0.8701, 0.7898, 0.2983], ["N", 0.7286, 0.6975, 0.9859], ["O", 0.3374, 0.1978, 0.5042], ["O", 0.3968, 0.6285, 0.515], ["O", 0.4943, 0.0535, 0.3587], ["O", 0.8759, 0.2675, 0.6478], ["Ti", 0.7829, 0.6256, 0.8344], ["O", 0.4995, 0.5716, 0.9748], ["Si", 0.6296, 0.9362, 0.8934], ["Si", 0.1629, 0.6616, 0.5419], ["O", 0.1857, 0.8111, 0.8591], ["Ti", 0.5533, 0.1324, 0.7817], ["N", 0.8465, 0.4853, 0.5391], ["Ti", 0.3521, 0.0769, 0.4105], ["O", 0.468, 0.0948, 0.6563], ["O", 0.9971, 0.4724, 0.3666], ["N", 0.9397, 0.37, 0.1527], ["O", 0.7987, 0.8106, 0.1803], ["Ti", 0.0063, 0.9971, 0.0648], ["O", 0.663, 0.236, 0.3107], ["O", 0.9114, 0.5233, 0.958], ["Ti", 0.0387, 0.4859, 0.0571], ["O", 0.9096, 0.1136, 0.0736], ["O", 0.696, 0.7069, 0.7276], ["O", 0.4493, 0.5265, 0.7628], ["N", 0.9415, 0.8524, 0.0055], ["Ti", 0.4302, 0.508, 0.6111], ["O", 0.3281, 0.9845, 0.8988], ["N", 0.396, 0.9931, 0.1438], ["Si", 0.8027, 0.815, 0.0399], ["O", 0.5391, 0.8285, 0.9116], ["O", 0.6387, 0.0232, 0.1862], ["Ti", 0.5708, 0.7041, 0.0139], ["O", 0.2903, 0.6111, 0.8779], ["O", 0.3327, 0.9493, 0.5021], ["O", 0.4968, 0.8109, 0.6128], ["Ti", 0.6452, 0.8294, 0.6454], ["O", 0.0302, 0.9018, 0.7615], ["O", 0.0549, 0.9997, 0.2178], ["Ti", 0.4124, 0.9093, 0.0037], ["O", 0.2236, 0.7839, 0.5831]]}, "structure_after_r2scan": {"lattice_angstrom": [[11.97, -0.137, -0.216], [-0.137, 11.555, 0.089], [-0.216, 0.089, 11.308]], "sites_fractional": [["O", 0.2118, 0.7986, 0.2158], ["Si", 0.7931, 0.9369, 0.479], ["Ti", 0.7132, 0.4428, 0.6115], ["O", 0.7348, 0.9247, 0.9755], ["O", 0.2207, 0.2852, 0.7879], ["O", 0.3012, 0.1686, 0.2827], ["Ti", 0.0333, 0.007, 0.3709], ["Ti", 0.3518, 0.1479, 0.1317], ["O", 0.0186, 0.0124, 0.5615], ["Ti", 0.6271, 0.1789, 0.1728], ["O", 0.1208, 0.3162, 0.5318], ["O", 0.3591, 0.603, 0.2313], ["Ti", 0.2082, 0.261, 0.396], ["Ti", 0.7507, 0.2224, 0.4458], ["Ti", 0.8648, 0.2607, 0.0424], ["O", 0.0901, 0.2684, 0.2952], ["N", 0.8983, 0.2686, 0.397], ["N", 0.3378, 0.7764, 0.0326], ["O", 0.8228, 0.6834, 0.369], ["O", 0.1674, 0.0839, 0.4368], ["O", 0.1124, 0.8756, 0.4069], ["O", 0.6998, 0.1828, 0.7657], ["Ti", 0.2388, 0.5368, 0.3012], ["N", 0.7837, 0.4744, 0.7663], ["O", 0.9216, 0.6958, 0.7995], ["N", 0.8859, 0.918, 0.3724], ["N", 0.4349, 0.816, 0.3503], ["O", 0.0264, 0.4168, 0.6959], ["Ti", 0.1786, 0.3983, 0.6605], ["Ti", 0.0217, 0.7784, 0.8819], ["O", 0.0171, 0.6643, 0.5479], ["O", 0.7167, 0.2457, 0.0646], ["O", 0.2756, 0.3996, 0.372], ["Ti", 0.3856, 0.7846, 0.5021], ["Si", 0.9744, 0.3437, 0.2913], ["O", 0.9987, 0.7429, 0.2639], ["O", 0.6794, 0.8575, 0.4774], ["Ti", 0.9526, 0.351, 0.5383], ["Ti", 0.3454, 0.1973, 0.6824], ["O", 0.8414, 0.8956, 0.6142], ["Si", 0.2301, 0.3266, 0.9295], ["Si", 0.3982, 0.5302, 0.8952], ["Ti", 0.5225, 0.9394, 0.2606], ["O", 0.3416, 0.4113, 0.9417], ["O", 0.5342, 0.7964, 0.1476], ["O", 0.4821, 0.221, 0.131], ["O", 0.8933, 0.0681, 0.756], ["Si", 0.8338, 0.1924, 0.76], ["O", 0.2582, 0.2196, 0.0214], ["O", 0.1098, 0.6667, 0.9816], ["Ti", 0.1815, 0.9595, 0.5698], ["Si", 0.9451, 0.9718, 0.6737], ["N", 0.2301, 0.0547, 0.6941], ["N", 0.1081, 0.3964, 0.9515], ["O", 0.5782, 0.5058, 0.5732], ["Si", 0.2358, 0.7138, 0.9471], ["Si", 0.1258, 0.7673, 0.3166], ["O", 0.1965, 0.5528, 0.6262], ["Ti", 0.923, 0.5861, 0.4422], ["Ti", 0.1906, 0.9838, 0.8401], ["N", 0.887, 0.2725, 0.875], ["Ti", 0.9308, 0.4218, 0.8268], ["O", 0.7605, 0.071, 0.4879], ["O", 0.6522, 0.9401, 0.7479], ["O", 0.1024, 0.0416, 0.953], ["O", 0.3368, 0.3737, 0.6287], ["O", 0.1402, 0.5186, 0.1822], ["O", 0.5515, 0.0398, 0.9185], ["N", 0.1808, 0.6569, 0.4001], ["O", 0.6726, 0.3022, 0.5527], ["O", 0.4505, 0.2474, 0.8014], ["Ti", 0.361, 0.7566, 0.208], ["Si", 0.8749, 0.7927, 0.2948], ["N", 0.7298, 0.6946, 0.9819], ["O", 0.3393, 0.2, 0.5098], ["O", 0.3826, 0.6239, 0.5221], ["O", 0.4981, 0.0525, 0.3744], ["O", 0.8708, 0.256, 0.6347], ["Ti", 0.7871, 0.6235, 0.8313], ["O", 0.4948, 0.5773, 0.9894], ["Si", 0.6284, 0.9309, 0.8862], ["Si", 0.154, 0.6651, 0.549], ["O", 0.1875, 0.8179, 0.8589], ["Ti", 0.552, 0.1403, 0.7821], ["N", 0.8455, 0.4788, 0.5288], ["Ti", 0.36, 0.0774, 0.4159], ["O", 0.461, 0.0909, 0.6635], ["O", 0.9998, 0.4637, 0.3729], ["N", 0.9395, 0.3683, 0.1471], ["O", 0.8016, 0.8138, 0.1743], ["Ti", 0.0018, 0.0011, 0.0601], ["O", 0.6698, 0.2438, 0.3105], ["O", 0.9169, 0.5226, 0.9493], ["Ti", 0.0422, 0.485, 0.0534], ["O", 0.9031, 0.1109, 0.0713], ["O", 0.7002, 0.6978, 0.7161], ["O", 0.4566, 0.5294, 0.7694], ["N", 0.9417, 0.8518, 0.998], ["Ti", 0.434, 0.5061, 0.6127], ["O", 0.3255, 0.9994, 0.9163], ["N", 0.4055, 0.9867, 0.152], ["Si", 0.806, 0.8155, 0.0312], ["O", 0.5387, 0.8235, 0.9131], ["O", 0.642, 0.0249, 0.1987], ["Ti", 0.5781, 0.7046, 0.025], ["O", 0.2943, 0.6165, 0.8732], ["O", 0.3229, 0.9453, 0.5006], ["O", 0.4993, 0.8065, 0.6104], ["Ti", 0.6468, 0.8229, 0.6354], ["O", 0.0354, 0.904, 0.7583], ["O", 0.0545, 0.0018, 0.2153], ["Ti", 0.4188, 0.911, 0.005], ["O", 0.2143, 0.7861, 0.5966]]}, "run_times": ["r²SCAN and HSE06 on the channel's crystal in our DFT code (8 atoms): 26 s on 16 vCPUs (Intel Xeon).", "melt and quench of the insulator on the channel with PET-MAD, 10 runs (224 atoms): 439 to 985 s each on 16 vCPUs (AMD EPYC, Intel Xeon).", "r²SCAN relaxation of the stack in our DFT code, 10 runs (224 atoms): 109 to 257 s each on 16 vCPUs (AMD EPYC, Intel Xeon).", "melt, quench and vibrations of the glass with PET-MAD, on its energy's gradient, 6 runs (113 atoms): 3,133 to 3,794 s each on 4 vCPUs (AMD EPYC).", "r²SCAN relaxation of the glass in our DFT code, 6 runs (113 atoms): 239 to 993 s each on 16 vCPUs (AMD EPYC, Intel Xeon).", "levels of the glass in our DFT code, once with HSE06 and twice with dielectric-dependent PBE0, 6 runs (113 atoms): 463 to 808 s each on 16 vCPUs (Intel Xeon)."]}